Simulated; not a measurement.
{"formula": "MgCu2Zn", "space_group": "Fm-3m", "property": "Bader charges", "method": {"name": "r²SCAN, with Bader's analysis of the density", "program": "our DFT code", "known_error": "In our tests on over 100 crystals, our DFT code's and VASP's mean charges of an element differed by 0.01 e in the median, and by about 0.3 e at most, in perchlorates, where our DFT code's match a calculation with all the electrons."}, "notes": ["A Bader charge is not an oxidation state: in a salt it's usually smaller, and in an alloy it also counts how the atoms share the space.", "Our own script averages the atoms' charges, and gives any maximum of the density on a bond between two like atoms of a non-metal or metalloid to those atoms.", "Electrons between the atoms, as in an electride, count as an atom's unless the density has a maximum there."], "caution": "The crystal's structure or ground state is in some doubt; see the notes after the results.", "structure": {"cell": {"a": 6.004}, "sites": [["Mg", "4a", 0, 0, 0], ["Cu", "8c", 0.25, 0.25, 0.25], ["Zn", "4b", 0.5, 0.5, 0.5]], "relaxed_in": "r²SCAN", "starting_structure": "a calculated one from the Alexandria database"}, "values": {"mean_charges_e": {"Mg": 1.59, "Cu": -0.71, "Zn": -0.17}, "mean_basin_volumes_Å3": {"Mg": 5.3, "Cu": 16.9, "Zn": 15.0}}, "ground_state": {"method": "r²SCAN", "program": "our DFT code", "energy_above_hull_meV_per_atom": 69, "magnetic_order": "none"}, "notes_on_the_results": {"notes": ["The remaining notes are on the crystal's structure and ground state.", "The crystal's relaxation moved far from the starting structure.", "The crystal's relaxation began in space group Pmmn with 8 atoms in the primitive cell, and ended within 0.03 Å of the higher symmetry of space group Fm-3m."]}, "run_times": {"this_property": ["Our DFT code, r²SCAN single point with Bader charges (4 atoms, 16×16×16 k-mesh): 33 s on 4 vCPUs (Intel Xeon)."]}}